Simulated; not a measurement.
{"formula": "C8H9BrN2O4", "space_group": "P-1", "property": "refractive index and optical absorption", "method": {"name": "r²SCAN+rVV10 by independent particles, moved to HSE06's gap, without excitons, local fields, phonons or spin–orbit coupling", "program": "dft", "known_error": "In our tests on three crystals of molecules or rare-gas atoms the refractive index was 6 to 9% too high, partly because their relaxed cells are denser than the measured ones."}, "notes": ["Local fields, which are strong in a molecule or a molecular ion, would lower the index most along its bonds, and can halve the birefringence, though they hardly changed a carbonate's.", "The onsets rest on HSE06's gap, which is too narrow in such crystals, and leave out excitons, which lower a real edge and so take back much of that error, or reverse it. In our two tests, that gap lay 0.3 and 0.4 eV above the measured edge of absorption.", "Coordinates of k are in the reciprocal axes of the conventional cell.", "The remaining notes are on the crystal's structure and ground state.", "In a crystal of molecules, the gap in r²SCAN+rVV10 was typically 35 to 45% narrower than by G₀W₀ in our tests."], "structure": {"cell": {"a": 7.32, "b": 7.493, "c": 9.236, "alpha": 98.13, "beta": 105.99, "gamma": 92.45}, "sites": [["C", "2i", 0.0107, 0.204, 0.0983], ["C", "2i", 0.0156, 0.3006, 0.8805], ["C", "2i", 0.0986, 0.2021, 0.6429], ["C", "2i", 0.1031, 0.3604, 0.766], ["C", "2i", 0.171, 0.7127, 0.1161], ["C", "2i", 0.1772, 0.7727, 0.9774], ["C", "2i", 0.3409, 0.7946, 0.9209], ["C", "2i", 0.4517, 0.8464, 0.7127], ["H", "2i", 0.0251, 0.4675, 0.715], ["H", "2i", 0.0471, 0.85, 0.4216], ["H", "2i", 0.0696, 0.1587, 0.2061], ["H", "2i", 0.1737, 0.0903, 0.6877], ["H", "2i", 0.2507, 0.4142, 0.8218], ["H", "2i", 0.2662, 0.2381, 0.0359], ["H", "2i", 0.3911, 0.8808, 0.5998], ["H", "2i", 0.4427, 0.0459, 0.2176], ["H", "2i", 0.4838, 0.2816, 0.2966], ["O", "2i", 0.2163, 0.4102, 0.5156], ["O", "2i", 0.2309, 0.1251, 0.4433], ["O", "2i", 0.2944, 0.8293, 0.777], ["O", "2i", 0.4945, 0.2195, 0.0064], ["N", "2i", 0.122, 0.2471, 0.0121], ["N", "2i", 0.1895, 0.2513, 0.5254], ["Br", "2i", 0.3717, 0.6495, 0.2697]], "relaxed_in": "r²SCAN+rVV10", "starting_structure": "a measured one from the Crystallography Open Database"}, "values": {"refractive_index_at_long_wavelengths": 1.72, "electronic_permittivity": 2.96, "refractive_index_at_589_nm": 1.75, "refractive_index_at_589_nm_by_polarisation": {"at 32° from b": 1.63, "at 28° from c": 1.79, "at 4° from a": 1.84}, "birefringence_at_long_wavelengths": 0.181, "birefringence_at_589_nm": 0.202, "abbe_number": 27, "onset_of_direct_absorption_at_1_per_μm_eV": 3.2, "onset_above_band_gap_eV": 0.14, "onset_of_direct_absorption_at_10_per_μm_eV": 4.72, "direct_absorption_at_589_nm_per_μm": 0, "efficiency_of_an_ideal_solar_cell_0.5_μm_thick_by_direct_absorption_percent": 1.6}, "ground_state": {"method": "r²SCAN+rVV10", "program": "dft", "energy_above_hull_meV_per_atom": 383, "magnetic_order": "none"}, "notes_on_the_results": {"notes": ["Every transition is moved up by 0.99 eV, which makes the least direct gap 3.07 eV, as in HSE06. That is also its band gap, to within 0.02 eV.", "The transition across r²SCAN+rVV10's least direct gap, at the zone-boundary point k = (0, 0, 0.5), is forbidden or nearly so: its Kane energy 2|p|²/m is under 0.01 eV. The first transition at that point whose mean Kane energy is 1 eV or more lies 2.67 eV higher.", "Some polarisation reaches 1 per μm at 3.11 eV, and each has done so by 3.65 eV. But they don't all reach it at once until 5.21 eV.", "Up to 10 eV, the mean ε₂, smoothed by 0.1 eV, has 7 peaks, of which the lowest in energy and the most prominent are 0.85 at 4.8 eV, 3.0 at 5.7 eV, 4.3 at 6.2 eV and 2.6 at 7.1 eV.", "Sunlight (AM1.5G) offers 1.5 mA/cm² above the band gap of 3.06 eV, of which a film 500 nm thick on a mirror, with no reflection at its front, absorbs 0.7. With only the radiative loss of a perfect absorber with that gap, a film's efficiency would be 1.6%."]}, "run_times": {"this_property": ["HSE06 single point with band energies (48 atoms, 24 k-points, bands at 4 k-points): 22 s on 32 vCPUs (AMD EPYC).", "r²SCAN+rVV10 single point with independent-particle optics (48 atoms, 36 k-points, 199 bands, k·p interpolation between the k-points): 35 s on 16 vCPUs (AMD EPYC).", "r²SCAN+rVV10 single point with independent-particle optics (48 atoms, 36 k-points, 1 k-point for the optics, 63 empty bands): 26 s on 16 vCPUs (AMD EPYC).", "Together these used 28 vCPU-minutes."]}}